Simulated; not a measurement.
{"formula": "Hg0.743Zn0.257Se", "space_group": "F-43m", "property": "random alloy", "of": {"alloy": "Hg1-xZnxSe", "x": 0.257}, "method": {"name": "r²SCAN+rVV10 on a special quasirandom cell of 70 atoms, at 0 K and without the entropy of mixing; the gap is HSE06's without spin–orbit coupling, self-consistent on one k-point, plus what a dense mesh adds in the end members, and with degenerate band edges averaged", "program": "The DFT code, and icet 4.0 for the arrangement", "known_error": "In our tests on 14 alloys of tetrahedral semiconductors, the gap (with spin–orbit coupling, where that was calculated) was on average 0.2 eV narrower than the measured one (mostly at low temperature); outside the nitrides the bowing was on average 0.1 eV off, and usually too small; and six alloys' interaction parameters lay on average 0.03 eV from those fitted to phase diagrams, usually above."}, "notes": ["HgSe's gap counts as negative, since its bands are inverted.", "The distances are means over each shared site's 4 nearest atoms.", "The formation energy is relative to solid Hg, hcp Zn and trigonal Se."], "structure": {"cell": {"a": 6.006}, "sites": [[{"Hg": 0.743, "Zn": 0.257}, "4a", 0, 0, 0], ["Se", "4c", 0.25, 0.25, 0.25]], "relaxed_in": "r²SCAN+rVV10", "starting_structure": "one between the relaxed HgSe and ZnSe, both begun in the structure of HgSe, which is a measured one from the Crystallography Open Database"}, "values": {"band_gap_eV": 0.39, "band_gap_with_spin_orbit_eV": 0.29, "gap_type": "direct", "valence_top_at": "Γ", "conduction_bottom_at": "Γ", "bowing_at_this_x_eV": 0.43, "end_members_gaps_in_this_structure_eV": {"HgSe": -0.22, "ZnSe": 2.48}, "mixing_energy_meV_per_atom": 9.5, "interaction_parameter_eV_per_shared_site": 0.099, "formation_energy_eV_per_atom": -0.374, "density_g_per_cm3": 7.51, "volume_Å3_per_atom": 27.07, "volume_above_vegards_law_percent": -0.5, "mean_nearest_neighbour_distances_Å": {"Hg–Se": 2.66, "Zn–Se": 2.46}}, "ground_state": {"method": "r²SCAN+rVV10", "program": "dft", "energy_above_hull_meV_per_atom": 28}, "notes_on_the_results": {"notes": ["The gap with spin–orbit coupling is HSE06's, less the 0.10 eV by which the coupling raises the valence top in r²SCAN+rVV10 in this cell.", "Among measured and predicted phases the hull is of HgSe (P3_221) and ZnSe (F-43m), and lies 19 meV per atom below the end members in this structure, from which the mixing energy is taken.", "The structure is the supercell's average, in HgSe's symmetry, and the atoms lie up to 0.32 Å from its sites. A learned potential took the relaxation's first steps, and DFT finished it.", "The HgSe on the hull lies 24 meV per atom below its usual form, which is in space group F-43m (COD 9000047)."]}, "run_times": {"this_property": ["The learned potential PET-MAD, first guess at the structure, which DFT may not use, 2 runs (2 atoms): 10 to 12 s each on 4 vCPUs.", "r²SCAN+rVV10 single point, 4 runs (2 atoms): from 5 s (6×6×6 k-mesh, spin-polarised) to 7 s (1,024 k-points, spin-polarised, light settings) on 4 vCPUs (AMD EPYC), summing to 22 s.", "r²SCAN+rVV10 relaxation, 2 runs (2 atoms): 11 s (12×12×12 k-mesh, 5 steps) and 12 s (15×15×15 k-mesh, 3 steps) on 4 vCPUs (AMD EPYC).", "r²SCAN+rVV10 single point with band energies, 3 runs (2 atoms, 9×9×9 k-mesh): from 5 s (bands at 2 k-points) to 9 s (bands at 413 k-points) on 4 vCPUs (AMD EPYC), summing to 21 s.", "r²SCAN+rVV10 single point with density of states (2 atoms, 13×13×13 k-mesh): 7 s on 4 vCPUs (AMD EPYC).", "r²SCAN+rVV10+SOC single point with density of states (2 atoms, 13×13×13 k-mesh): 27 s on 4 vCPUs (AMD EPYC).", "r²SCAN+rVV10+SOC single point with band energies (2 atoms, 13×13×13 k-mesh, bands at 7 k-points): 14 s on 4 vCPUs (AMD EPYC).", "r²SCAN+rVV10 single point, 4 runs (2 atoms): from 7 s (6×6×6 k-mesh, spin-polarised) to 13 s (280 k-points) on 4 vCPUs (Intel Xeon), summing to 36 s.", "r²SCAN+rVV10 relaxation (2 atoms, 6×6×6 k-mesh, 5 steps): 8 s on 4 vCPUs (Intel Xeon).", "r²SCAN+rVV10 relaxation (70 atoms, 2×2×2 k-mesh, 5 steps): 2.7 min on 16 vCPUs (Intel Xeon).", "r²SCAN+rVV10 single point with band energies, 4 runs (2 atoms): from 3 s (6×6×6 k-mesh, bands at 68 k-points) to 4 s (6×6×6 k-mesh, bands at 2 k-points) on 4 vCPUs, summing to 13 s.", "r²SCAN+rVV10 single point with band energies (70 atoms, 1 k-point, bands at 1 k-point): 24 s on 16 vCPUs (Intel Xeon).", "The learned potential PET-MAD, relaxations of the shaken end members, with the choice of their supercell (70 atoms): 52 s on 4 vCPUs (AMD EPYC).", "HSE06 single point with band energies, 4 runs (2 atoms, bands at 1 k-point): from 5 s to 10 s (both of those: 6×6×6 k-mesh) on 16 vCPUs (Intel Xeon), summing to 27 s.", "icet and the learned potential PET-MAD, search for a special quasirandom structure, and its relaxation to start DFT from (70 atoms): 50 s on 4 vCPUs (AMD EPYC).", "r²SCAN+rVV10+SOC single point with band energies, 2 runs (2 atoms, 35 k-points, bands at 1 k-point): 4 to 10 s each on 4 vCPUs.", "r²SCAN+rVV10+SOC single point with band energies (70 atoms, 1 k-point, bands at 1 k-point): 62 s on 16 vCPUs (AMD EPYC).", "HSE06 single point with unfolded bands (70 atoms, 1 k-point, bands at 1 k-point): 18 min on 32 vCPUs (Intel Xeon).", "Together these used 11 vCPU-hours.", "Of these, the runs added for a random alloy's supercell (methods run: a learned potential, r²SCAN+rVV10, HSE06, r²SCAN+rVV10+SOC) used 11 vCPU-hours.", "A calculation may also rest on runs that weren't added for it.", "Its runs, timed or not, include those on its pure end members."]}}